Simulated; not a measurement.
{"formula": "Ba2PtO3", "space_group": "Immm", "property": "electronic permittivity and Born charges", "method": {"name": "HSE06 perturbation theory, with the ions held, on the structure from r²SCAN", "program": "dft", "known_error": "In our tests of HSE06 on 19 crystals without moments, the electronic permittivity was typically 2% from the measured one, and at worst 35% too low."}, "notes": ["The indices and the reflectance, at normal incidence, hold well below the gap and above the vibrations, and the polarisability is by Clausius and Mossotti's relation. A single permittivity is a mean over directions, and the single index and the reflectance follow from the mean electronic permittivity. The principal indices are listed lowest first, and the birefringence is their spread.", "Tensors have x along a and y in the plane of a and b, and a Born tensor is that of the atom at its site's listed position, with a row for each direction of the field. An element's sites are numbered in the structure's order.", "The values leave out spin–orbit coupling."], "caution": "Some of these results are doubtful; see the notes after them.", "structure": {"cell": {"a": 3.903, "b": 4.079, "c": 13.294}, "sites": [["Ba", "4i", 0, 0, 0.3548], ["Pt", "2a", 0, 0, 0], ["O", "2d", 0.5, 0, 0.5], ["O", "4i", 0, 0, 0.1554]], "relaxed_in": "r²SCAN", "starting_structure": "a calculated one, made by putting other elements into a structure from the Materials Project or the Crystallography Open Database and relaxing it with the learned potential PET-OMat"}, "values": {"electronic_permittivity": 4.77, "refractive_index": 2.18, "principal_refractive_indices": [2.106, 2.209, 2.234], "birefringence": 0.128, "reflectance_below_the_gap": 0.138, "electronic_polarisability_Å3_per_formula_unit": 14.1, "electronic_permittivity_tensor": [[4.44, 0, 0], [0, 4.99, 0], [0, 0, 4.88]], "born_charges_e": [{"site": "Ba", "mean": 2.89, "tensor": [[3.02, 0, 0], [0, 2.65, 0], [0, 0, 2.98]]}, {"site": "Pt", "mean": 1.34, "tensor": [[-1.29, 0, 0], [0, 3.09, 0], [0, 0, 2.22]]}, {"site": "O1", "mean": -2.47, "tensor": [[-1.29, 0, 0], [0, -4.72, 0], [0, 0, -1.39]]}, {"site": "O2", "mean": -2.32, "tensor": [[-1.74, 0, 0], [0, -1.84, 0], [0, 0, -3.4]]}]}, "ground_state": {"method": "r²SCAN", "program": "dft", "energy_above_hull_meV_per_atom": 0, "magnetic_order": "none"}, "notes_on_the_results": {"notes": ["Where the gap without exact exchange is narrow or closed, as it is here, HSE06's electronic permittivity can be far off.", "The structure's stability wasn't tested in HSE06. In r²SCAN a vibration at Γ is imaginary, at 144i cm⁻¹.", "The remaining notes are on the crystal's structure and ground state.", "In r²SCAN, a gap as narrow as this crystal's is often half the real one, or less."]}, "run_times": {"this_property": ["HSE06 single point (6 atoms, 72 k-points): 10 s on 16 vCPUs (AMD EPYC).", "HSE06 DFPT permittivity and Born charges with their ground state (6 atoms, 72 k-points, 864-point k-mesh for the field's response in a reduced basis, 18-point k-mesh for the exact exchange in that response): 8.3 min on 32 vCPUs (AMD EPYC).", "Together these used 4.5 vCPU-hours."]}}